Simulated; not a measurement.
{"formula": "UNi2Si2", "space_group": "I4/mmm", "property": "relaxed structure and formation energy", "method": {"name": "r²SCAN", "program": "dft", "known_error": "On compounds of Pa to Cm in our tests, with or without rVV10, it missed over 50 measured formation enthalpies by 0.07 to 0.08 eV per atom and 147 volumes by 2.2% on average."}, "notes": ["A learned potential took the relaxation's first steps, and DFT finished it. No distortion of lower symmetry was looked for, except any that an order of spins or orbitals brings, so the crystal may be unstable against one.", "The values with spin–orbit coupling rest on a further run, with no atom moved and the spins started along c. All the others leave it out. With Pa to Cm we haven't tested the coupling's effect on the formation energy, which can differ much between functionals.", "The hull is built from a list of measured and predicted phases of these elements, in the same method. Most of those were relaxed by a learned potential and then loosely by DFT, which in a few left the potential's cell as it was.", "In our tests the cohesive energies of 22 transition metals missed by 0.4 eV per atom on average, and a compound carries its elements' errors in proportion.", "In our tests the cohesive energies of Th to Cm missed by up to 1 eV per atom.", "The states at the Fermi level are averaged over about 0.1 eV.", "A partly filled 5f shell has several states in r²SCAN, and a calculation can end in one that is up to 0.1 eV per atom above the lowest, with another gap and another ranking of the magnetic orders. In our tests, r²SCAN's volumes for metals with moments on uranium ran from 4% too small to 7% too large.", "The moments on uranium are the spins alone, without the orbital moment, which opposes the spin and is usually as large or larger. The real moments on uranium, and their order, may be quite different, and in many such metals they vanish.", "Uranium has no stable isotope, so this crystal is radioactive.", "DFT can miss strong correlation in the 5f bands of uranium, so the real states at the Fermi level may be quite different.", "r²SCAN can give a metal moments that are too large, or that the real one lacks, and can choose the wrong order."], "structure": {"cell": {"a": 4.009, "c": 9.295}, "sites": [["U", "2a", 0, 0, 0], ["Ni", "4d", 0, 0.5, 0.25], ["Si", "4e", 0, 0, 0.3719]], "relaxed_in": "r²SCAN", "before_relaxation": {"source": "a measured one from the Crystallography Open Database", "space_group": "I4/mmm", "cell": {"a": 3.97, "c": 9.523}, "sites": [["U", "2a", 0, 0, 0], ["Ni", "4d", 0, 0.5, 0.25], ["Si", "4e", 0, 0, 0.372]]}}, "values": {"formation_energy_eV_per_atom": -0.698, "energy_above_hull_meV_per_atom": 0, "cohesive_energy_eV_per_atom": 5.52, "band_gap_eV": 0.0, "states_at_fermi_level_per_eV_per_atom": 0.56, "unenhanced_sommerfeld_coefficient_mJ_per_K2_per_mol_of_atoms": 1.32, "density_g_per_cm3": 9.15, "volume_Å3_per_atom": 14.94, "magnetic_order": "antiferromagnetic", "kind_of_order_is_decided_in_this_method": true, "net_moment_μB_per_formula_unit": 0.0, "formation_energy_with_spin_orbit_eV_per_atom": -0.708, "band_gap_with_spin_orbit_eV": 0.0, "states_at_fermi_level_with_spin_orbit_per_eV_per_atom": 0.54, "dimensions_of_bonding": 3, "is_polar": false, "nearest_neighbours_Å": {"Ni–Si": 2.3, "U–Ni": 3.07}, "neighbours": {"U": "8 Ni at 3.07 Å and 8 Si at 3.07 Å [2 more Si at 3.46 Å]", "Ni": "4 Si at 2.30 Å, 4 Ni at 2.83 Å and 4 U at 3.07 Å", "Si": "4 Ni at 2.30 Å, 1 Si at 2.38 Å and 4 U at 3.07 Å [1 more U at 3.46 Å]"}, "lowest_mixture_of_other_formulas": [{"formula": "U2Ni12Si7", "space_group": "P-6", "share_of_atoms": 0.365, "formation_energy_eV_per_atom": -0.568, "structure_is_from": "Alexandria"}, {"formula": "UNiSi2", "space_group": "Cmcm", "share_of_atoms": 0.348, "formation_energy_eV_per_atom": -0.661, "structure_is_by_analogy": true}, {"formula": "U3Ni4Si4", "space_group": "Immm", "share_of_atoms": 0.287, "formation_energy_eV_per_atom": -0.604, "structure_is_from": "the Materials Project"}], "energy_above_that_mixture_meV_per_atom": -87}, "measured": ["Measured at an unlisted temperature: a = 3.970 Å and c = 9.523 Å (Philips Journal of Research 41, 55, 1986; COD 1537975). The relaxed volume is 0.5% smaller. In the measured cell, the relaxed fractional coordinates put every atom within 0.01 Å of its measured place.", "The measured magnetic order of its U atoms is ferrimagnetic, k = (0, 0, 2/3) with a net moment, by neutron diffraction, on a single crystal, at low temperature (Rebelsky et al., Journal of Applied Physics, 1991).", "The measured ordered moment of its U atoms is 2.7 μB (quoted by Amorese et al., arXiv:2004.13419, 2020). In U the orbital moment opposes the spin and is often the larger, so the measured moment can't be compared with a calculated spin, and any nearness of the two is chance.", "The measured Néel temperature of its U atoms is 124 K (quoted by Amorese et al., arXiv:2004.13419, 2020).", "The measured direction of the moments of its U atoms is along c, below 123 K, by neutron diffraction, on a single crystal (Rebelsky et al., Journal of Applied Physics, 1991).", "A real order can be non-collinear, or repeat over a longer distance than any of the few arrangements that are calculated.", "An ordered moment that is measured by neutrons includes the orbital part, and in an antiferromagnet is lowered by zero-point fluctuations of the spins, while a calculated one is the spin within a sphere.", "Measured: Sommerfeld coefficient 4.4 mJ/(K²·mol of atoms) (ThCr2Si2 type).", "Measured: band gap 0 eV (ThCr2Si2 type, a metal, no gap).", "Measured: volume 15.01 Å³/atom (diffraction)."], "notes_on_the_results": {"notes": ["The formation energy is relative to α-U, ferromagnetic fcc Ni and diamond Si.", "Another structure of this formula, one built by analogy with a form of UPt₂Si₂, in space group P4/nmm, lies 3 meV per atom below the crystal, which counts as a tie, and has nearly the same volume.", "The relaxed crystal is itself among the listed phases, one from the Materials Project, and the Materials Project or the COD lists a sample in its space group."]}, "run_times": {"relaxation_and_ground_state": ["r²SCAN single point, 7 runs: from 7 s (5 atoms, 600 k-points, light settings) to 69 s (5 atoms, 1,152 k-points, spin-polarised) on 4 vCPUs (AMD EPYC), summing to 4.4 min.", "r²SCAN single point, 2 runs (10 atoms, spin-polarised): 23 s (300 k-points, light settings) and 66 s (576 k-points) on 16 vCPUs (AMD EPYC).", "r²SCAN relaxation (5 atoms, 512 k-points, spin-polarised, 7 steps): 99 s on 4 vCPUs (AMD EPYC).", "r²SCAN relaxation, 3 runs (spin-polarised): from 43 s (10 atoms, 576 k-points, 4 steps) to 91 s (10 atoms, 240 k-points, 5 steps) on 16 vCPUs (AMD EPYC), summing to 3.0 min.", "r²SCAN single point with band energies (10 atoms, 576 k-points, bands at 148 k-points, spin-polarised): 29 s on 16 vCPUs (AMD EPYC).", "r²SCAN single point with density of states (10 atoms, 128 k-points, 1,024-point k-mesh for the density of states, spin-polarised): 16 s on 16 vCPUs (AMD EPYC).", "r²SCAN+SOC single point with density of states (10 atoms, 128 k-points, 1,024-point k-mesh for the density of states): 1.9 min on 16 vCPUs (AMD EPYC).", "Together these used 2.3 vCPU-hours."]}}